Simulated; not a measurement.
{"formula": "LiCdP", "space_group": "F-43m", "property": "the gap in a hybrid made for molecules, with unscreened exchange at long range", "method": {"name": "a long-range corrected hybrid, starting from the crystal as relaxed in r²SCAN", "program": "dft", "settings": {"hybrid": "CAM-B3LYP"}, "run_in": "CAM-B3LYP", "as_run": ["The DFT code calculated the crystal as relaxed in r²SCAN, with no atom moved, in CAM-B3LYP, which has 19% exact exchange at short range and 65% at long range, with parameters fitted to molecules."], "in_general": "CAM-B3LYP (Yanai et al., 2004) and LC-ωPBE (Vydrov and Scuseria, 2006) lack a crystal's screening. Spin–orbit coupling and zero-point motion are left out. Allowing for those, in our tests CAM-B3LYP's gaps were 1 to 3 eV too wide in semiconductors and main-group oxides, and LC-ωPBE's 4 to 5, reaching 5 and 7 with partly filled d shells. CAM-B3LYP was within about 1 eV in alkali halides and alkaline-earth fluorides. The DFT code gives the levels and the moments. Our own scripts find the band edges, taking levels between the k-mesh's points from a like hybrid of shorter range."}, "notes": ["The DFT code calculated the crystal as relaxed in r²SCAN, with no atom moved, in CAM-B3LYP, which has 19% exact exchange at short range and 65% at long range, with parameters fitted to molecules."], "structure": {"cell": {"a": 6.092}, "sites": [["Li", "4a", 0, 0, 0], ["Cd", "4b", 0.5, 0.5, 0.5], ["P", "4c", 0.25, 0.25, 0.25]], "relaxed_in": "r²SCAN", "starting_structure": "a calculated one from the Open Quantum Materials Database"}, "values": {"band_gap_by_CAM-B3LYP_in_eV": 3.77}, "notes_on_the_results": {"notes": ["Band gap (CAM-B3LYP): 3.77 eV, direct, at Γ. r²SCAN's own gap is 1.11 eV, and direct."]}, "run_times": {"this_calculation": ["CAM-B3LYP single point (3 atoms, 7×7×7 k-mesh): 14 s on 16 vCPUs (Intel Xeon).", "The DFT code, double-range-separated hybrid single point with band energies (3 atoms, 7×7×7 k-mesh, bands at 2 k-points): 12 s on 16 vCPUs (Intel Xeon).", "Together these used 6.9 vCPU-minutes."]}}